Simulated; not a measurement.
{"formula": "Ni2SnTe2", "space_group": "P6_3/mmc", "property": "electric field gradients and quadrupole couplings", "method": {"name": "r²SCAN+rVV10", "program": "our DFT code", "known_error": "In our tests on 74 crystals, 83 quadrupole couplings of various elements lay typically 10% from the measured ones, and within 25% four times in five, though small ones can be far off."}, "notes": ["The gradients are for atoms at rest. Vzz is the tensor's principal value of largest size. A coupling is the size of eQVzz/h, for the isotope's tabulated quadrupole moment Q (Stone, IAEA, INDC(NDS)-0833, 2021).", "Spin–orbit coupling is left out, which can move the gradients at and beside Sn and Te. In our tests it moved some heavy elements' by next to nothing, and Bi's in Bi₂Se₃ by over half.", "The gradient at Ni is less sure than the known error says. In our repeats of gradients over 0.3 × 10²¹ V/m² that passed our other checks, our DFT code's and VASP's sizes differed by over a quarter at 17 of 48 sites of Ni and 12 of 44 of Ir, against 4% of all others."], "caution": "Some of these results are doubtful; see the notes after them.", "structure": {"cell": {"a": 3.866, "c": 15.957}, "sites": [["Ni", "4e", 0, 0, 0.1665], ["Sn", "2c", "1/3", "2/3", 0.25], ["Te", "4f", "1/3", "2/3", 0.5909]], "relaxed_in": "r²SCAN+rVV10", "starting_structure": "a calculated one, made by putting other elements into a structure from the Materials Project or the Crystallography Open Database and relaxing it with the learned potential PET-OMat"}, "values": {"sites": {"Ni": {"Vzz_1e21_V_per_m2": -1.8, "asymmetry": 0.0, "Vzz_axis": "along c (towards a neighbouring Ni)", "isotope": "61Ni", "quadrupole_coupling_size_MHz": 7.06, "highest_NQR_line_MHz": 3.53}, "Sn": {"Vzz_1e21_V_per_m2": 14.5, "asymmetry": 0.0}, "Te": {"Vzz_1e21_V_per_m2": -3.92, "asymmetry": 0.0}}}, "ground_state": {"method": "r²SCAN+rVV10", "program": "our DFT code", "energy_above_hull_meV_per_atom": 0, "magnetic_order": "none"}, "notes_on_the_results": {"notes": ["By Löwdin's projections, Ni's d orbitals hold 8.90 electrons, and dxy + dx²−y² − (dxz + dyz)/2 − dz² is −0.03, with z along the axis of Vzz. These counts move charge from anions to cations, so they compare only between sites with like neighbours, and to about 0.03 electron. A positive imbalance makes Vzz more positive, but uneven p orbitals, which aren't counted, often outweigh it.", "At Sn and Te, a coarser mesh of k-points may change the gradient by up to a quarter, or by 0.04 × 10²¹ V/m² where it is small."]}, "run_times": {"this_property": ["Our DFT code, r²SCAN+rVV10 single point with electric field gradients, 2 runs (10 atoms): 14 s (1,156 k-points) and 17 s (2,646 k-points) on 16 vCPUs (AMD EPYC).", "Our DFT code, r²SCAN+rVV10 single point (10 atoms, 676 k-points): 33 s on 4 vCPUs (AMD EPYC).", "Together these used 10 vCPU-minutes."]}}